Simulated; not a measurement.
{"series": "Ar crossing amorphous W–N", "what_changes": "the share of N", "about": "These values are gathered from the members' own records, and the series may have further members that aren't given here. A pair of members is compared in the methods that have both. The methods disagree on it if two put it in opposite orders, each by more than any stated margin, and it's otherwise too close to tell if one is within that margin. Signs are counted likewise. A percentage is null where the mean size is within the margin. Agreement between methods doesn't show that they're right.", "quantities": [{"quantity": "the solution energy at a cell's lowest site, from the element's gas (or diamond, or α-boron), in eV", "methods_and_checks": ["Plane-wave PAW DFT in VASP 6.6.1, as means over periodic cells of 100 to 120 atoms that learned potentials quenched. The learned potential PET-MAD-S 1.6 mapped the guest's sites and hops. r²SCAN chose among them, and relaxed the lowest site and the highest saddle. PBEsol and RPBE are single points on those structures, scaled to their own volumes of the host, and may themselves prefer others. No value includes vibrations, and the search can miss a lower site or chain. Between the cells of one glass, the activation energy of diffusion has a standard deviation of about 15%. The solution energy's is 0.06 eV for H in alloys and 0.2 eV in nitrides and carbides (of a typical 0.4 eV), 0.2 to 0.3 eV for N, O and F (about 10%), 0.3 to 0.4 eV for B, C and Cl (35 to 50%), and 0.2, 0.45 and 0.7 eV for He, S and Ar (about 20%). Br's is 0.7 eV, as large as its typical value. A smaller difference between two hosts may be chance. This sort of case hasn't been checked against measurements. For H in metallic glasses, the same calculation mostly gave barriers that were too high, by 30 to 80%, and too low a D."], "members": [{"member": "amorphous W₂N", "note": "Its record lists doubts.", "r²SCAN": 3.8, "PBEsol": 3.54, "RPBE": 4.23}, {"member": "amorphous WN", "note": "The mean activation energies are over only 1 of the 3 cells. Its record lists doubts.", "PBEsol": 3.53, "RPBE": 4.14}]}]}